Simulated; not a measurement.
{"title": "A matched pair for the selective deposition of Mo: MoO₂(acac)₂, with no inhibitor, on oxidised Co and on Si₃N₄", "precursor": "MoO₂(acac)₂ [bis(acetylacetonato)dioxomolybdenum]", "co-reactant": "H₂ [hydrogen]", "series": ["Selective deposition: MoO₂(acac)₂ [bis(acetylacetonato)dioxomolybdenum], with no inhibitor, on two surfaces. The first is each member in turn, and the second is amorphous Si₃N₄ with 4.3 NH₂ and 4.3 NH per nm²"], "method": "Plane-wave PAW DFT, on periodic slabs. Learned potentials quenched any glass and proposed the poses and paths, and r²SCAN+rVV10 refined the lowest, so it gives the structures, bond lengths and charges. The other functionals' energies are single points on those structures, with hybrids only where the slab has a gap. A lower pose or path may exist, and only a few sorts of first reaction were searched.", "known_errors": "Such calculations failed our test of whether they predict a measured selectivity. A kinetic rule, which we fixed beforehand, turned their energies into a call of growth on one surface, on the other, or with no selectivity. It was right for 22 of 50 published cases (44%), where always saying “no selectivity” is right for 25. Of the 25 selective cases it got 6 and had 3 backwards, and it called 9 of the other 25 selective. Where all the functionals agreed it was right for 19 of 38. On 24 further cases it got 11, as does that same guess. This tests the slabs, the energies and that rule together, and says nothing of any one energy's accuracy. The simpler comparisons of rates that are given here weren't tested themselves, and neither they nor the methods' agreement should be read as a forecast of whether or where a film grows. Each surface is one small, ideal patch, which is taken to stay as it is. A rate is that of the most reactive site that was found, however scarce, so a face with few such sites can seem as reactive as one with many. Steps, grain boundaries, dirt, later reactions, the precursor's decomposition in the gas and the growth of nuclei are left out, so a ratio of first steps' rates isn't a film's selectivity. This method's transition states missed our check against measurements: r²SCAN+rVV10 put 18 of 19, mostly of small molecules on silicon and metals, lower against the gas than experiments do, and was off by 0.38 eV on average (76% of their mean size, or 3.7 decades in a rate at 250 °C), and rev-vdW-DF2 by 0.30 eV (59%). A second check judged r²SCAN+rVV10's mean errors by pass marks that we fixed beforehand. Its measurements are mostly of small molecules, and its desorptions mostly of weakly bound ones, near 200 K. The 55 free-energy barriers to desorption from metals were 22% off, mostly too high, which passes, but is no better than guessing one value for all (rev-vdW-DF2 was 30% off, mostly too low, and misses). Without Au and Ag r²SCAN+rVV10's error is 32%, which would miss. The 31 on bare oxides and graphite were 18% off, which passes (rev-vdW-DF2 was 29% off, and misses). The 20 prefactors of desorption were 1.5 decades off, mostly too high, which only just passes, but is no better than guessing one value for all. The 16 free-energy barriers to a first reaction on metals were 26% off, mostly too low, which misses (rev-vdW-DF2 was 26% off, mostly too low, and misses). The 14 free-energy barriers to a layer's decomposition on metals were 51% off, mostly too high, which misses, and is no better than guessing one value for all (rev-vdW-DF2 was 50% off, and misses). The worst was four times too high, in a perfect layer that left its fragments no free site, and 3 more layers gave no value. The 10 chances that a precursor reacts at a collision were 4.2 decades off, too high in 8, which misses, and is no better than guessing one value for all (rev-vdW-DF2 was 4.0 decades off, too high in 8, and misses). About half of those references are our estimates from the dose that saturates a face, whereas the calculation is for its best site. The 12 chances that H₂ or CH₄ reacts at a collision with a metal were 1.6 decades off, too high in 12, which passes (rev-vdW-DF2 was 1.0 decades off, too high in 10, and passes). The 43 full layers' densities were 27% off, which misses. On metals the outcome was right for 42 of 43 molecules that react on heating, and 18 of 27 that leave whole, which misses. Another 5 of its slowest cases hadn't ended. No rate was checked for a precursor of Mo, Ru or Hf, on a native oxide, or for any precursor on a layer. On the cobalt oxide, rev-vdW-DF2 and optB88-vdW nearly close the slab's gap (to 0.1 and 0.2 eV, against 0.9 in r²SCAN+rVV10 and 2.6 in HSE06-D3(BJ)), so their values there deserve less trust. For two layers' loss by heat they put the products 0.4 to 1.1 eV (18 to 36%) below r²SCAN+rVV10's, where HSE06-D3(BJ) put them 0.3 eV above. The Si₃N₄ slab isn't in its lowest form. The values here count from the slab as it was prepared, unless they say otherwise.", "definitions": "Energies are electronic ones, in eV, with no zero-point term. A binding energy, a top and a reaction energy count from the surface and the molecule apart, and are negative where they lie lower. A reaction's top is its highest saddle, or what stands in for one, and its products may lie higher still. Its barrier is that top above the whole molecule's bound state, as it's given. No barrier was searched between that state and the gas or a path's start, so the desorption barrier is taken as the binding's size. A reaction's values are those of the site where its path was followed, and its product may lie lower at another. A table of the fastest reaction's rates takes each method's own fastest at each temperature. A star marks what is bound to the surface, and ·H a molecule or ligand that has taken up a hydrogen.", "rates": {"about": "Rates are by transition-state theory, from each named method's energies on r²SCAN+rVV10's structures, with a value for each temperature. The spread is the range of the methods' logarithms. rev-vdW-DF2 and optB88-vdW are close kin, so their agreement shows little. Gases are ideal, with their translation, rigid rotation, symmetry number and spin. Calculated vibrations are r²SCAN+rVV10's harmonic ones, of the whole molecule and of the surface's light atoms that it engages. A small imaginary one counts as real, and any under 50 cm⁻¹ is raised to that. Estimated vibrations come from a rule of ours, which turns a gas's rigid motions into soft vibrations and is fitted to calculated ones, so their prefactors are only typical ones. On 919 calculated states, most of them outside that fit, it misses the free energy's thermal part by 12% on average (about 13-fold in a rate at 280 °C), and by far more with bulky ligands, so it's shifted to match a like calculated state where there is one. Where H₂ meets a precursor's fragment, the estimate for a top or an added product is instead the median of the like calculated ones, which misses those by 7% on average. Every site is taken to cover 0.2 nm², to match the calculated one, to ignore its neighbours and to trap each molecule that strikes it while it's empty. Desorption follows from that by detailed balance. “At once” marks a constant over kT/h, about 10¹³ s⁻¹, where this theory fails and no spread is given. A reaction's rate is how fast an unreacted site is converted for good, if that were its only reaction. A product can fall back until its by-product leaves, or until a further step uses it up, which is assumed to take a second. Only the time that a site spends unreacted is counted, so a rate can exceed that step's. The rate includes the wait for a molecule, so it can't exceed the collisions, and methods that all reach that limit may still differ on the barrier. Tunnelling, other conformers and a weakly bound molecule's free gliding are left out, so the spread isn't the whole error. These are single steps on an ideal face, and not rates of growth.", "celsius": [150, 250, 350], "pressures_Pa": {"precursor": 10, "co-reactant": 100}}, "surfaces": {"oxidised Co": {"is": "wurtzite CoO(0001) with 5.7 bridging OH per nm² (a model of cobalt's native oxide)", "note": "A real native oxide is disordered, has the metal beneath it, and is closer to Co(OH)₂ and rock-salt CoO, whose Co has six bonds. Wurtzite stands in for those because a rock-salt slab had several orbital states within about 0.1 eV, between which repeated runs differed. No Hubbard U is applied to Co.", "slab's_band_edges_from_the_vacuum_eV": {"r²SCAN+rVV10": {"highest_filled": -4.19, "lowest_empty": -3.25}, "HSE06-D3(BJ)": {"highest_filled": -5.26, "lowest_empty": -2.65}}}, "Si₃N₄": {"is": "amorphous Si₃N₄ with 4.3 NH₂ and 4.3 NH per nm²", "note": "This is one patch of 1.2 nm² of one glass, whose sites differ from each other and from other patches'. Its top has tetrahedra that share an edge, which may be unusually reactive.", "slab's_band_edges_from_the_vacuum_eV": {"r²SCAN+rVV10": {"highest_filled": -4.53, "lowest_empty": -0.76}, "HSE06-D3(BJ)": {"highest_filled": -5.15, "lowest_empty": -0.75}}}}, "precursor_on_the_clean_surfaces": {"oxidised Co": {"cell": "1.40 nm², 120 atoms before the gas, 1×1 k-points and 540 eV", "doubts": ["Some of these results are doubtful; see the notes after them."], "whole_molecule": {"held_by": "1 bond between its O and the face's Co and 2 hydrogen bonds between its O and the face's H", "shortest_distances_Å": {"its O to the face's Co": 2.13, "its O to the face's H": 1.97}, "its_most_stretched_bond": "Mo–O, by 9%", "bader_charge_of_the_bound_molecule_e": -0.57, "binding_energy_eV": {"r²SCAN+rVV10": -1.83, "rev-vdW-DF2": -1.4, "optB88-vdW": -1.77, "HSE06-D3(BJ)": -1.05, "spread": "0.78 eV (43%)"}, "vibrations": "calculated", "desorption": {"log10_prefactor_per_second_at_250_C": 19.9, "log10_rate_constant_per_second": {"r²SCAN+rVV10": [-0.9, 3.1, 5.8], "rev-vdW-DF2": [4.2, 7.2, 9.2], "optB88-vdW": [-0.2, 3.7, 6.3], "HSE06-D3(BJ)": [8.3, 10.5, 12.0], "spread": [9.2, 7.4, 6.2]}}}, "fastest_reaction_by_r²SCAN+rVV10_at_250_C": {"equation": "O–H* + MoO₂(acac)₂ → O–MoO₂(acac)* + Hacac", "doubts": ["Some of these results are doubtful; see the notes after them."], "sort": "exchange of its acac with the face's O–H", "lengths_at_its_top_Å": {"O–H, parting": 0.99, "H–O, forming": 1.61, "Mo–O, forming": 2.02}, "reaction_energy_with_the_by_product_in_the_gas_eV": {"r²SCAN+rVV10": -1.02, "rev-vdW-DF2": -0.87, "optB88-vdW": -0.95, "HSE06-D3(BJ)": -0.83, "spread": "0.19 eV (19%)"}, "the_same_with_the_product_settled_to_a_lower_form_which_the_rates_do_not_use_eV": {"r²SCAN+rVV10": -1.39, "rev-vdW-DF2": -1.23, "optB88-vdW": -1.33}, "desorption_barrier_of_the_by_product_eV": {"r²SCAN+rVV10": 1.23, "rev-vdW-DF2": 1.0, "optB88-vdW": 1.27, "HSE06-D3(BJ)": 0.97, "spread": "0.30 eV (24%)"}, "vibrations": "calculated", "log10_prefactor_per_second_at_250_C": 13.0, "notes_on_the_results": {"doubts": ["Another proposed path, which might be lower, came to nothing in DFT."]}}, "other_reactions": [{"equation": "MoO₂(acac)₂ → MoC₁₀H₁₄O₆*, with new covalent bonds", "notes_on_the_results": {"doubts": ["At 250 °C its product mostly falls back."]}}, {"equation": "MoO₂(acac)₂ → MoO₂(acac)* + acac*", "doubts": ["Some of these results are doubtful; see the notes after them."], "notes_on_the_results": {"doubts": ["Another proposed path, which might be lower, came to nothing in DFT."]}}, {"equation": "O–H* + MoO₂(acac)₂ → O–MoO(OH)(acac)₂*", "doubts": ["Some of these results are doubtful; see the notes after them."], "notes_on_the_results": {"doubts": ["At 250 °C its product mostly falls back.", "A path with a saddle 0.42 eV lower was passed over, for its poorer product or its other stages.", "Its reaction energy is that of a lower form of the product, to which no way was calculated."]}}], "notes_on_the_results": {"doubts": ["In r²SCAN+rVV10 both the bound molecule and the face have gained spin, so an electron has probably moved between them, and the binding includes that.", "The lowest pose, at -2.56 eV in r²SCAN+rVV10, has one of the molecule's own bonds open. It isn't taken as the bound molecule, as a reaction's path opens such a bond on its way. That can be easy, and a molecule that settles in that pose is held more firmly, and may face higher barriers, than is given.", "D3's coefficients for Mo switch near these structures, by a step of about 0.12 eV for each such atom, so HSE06-D3(BJ)'s values are less sure.", "The program warned of the electronic state or energy of the bound molecule (unconfirmed state)."]}}, "Si₃N₄": {"cell": "2.33 nm², 210 atoms before the gas, 1×1 k-points and 540 eV", "doubts": ["Some of these results are doubtful; see the notes after them."], "whole_molecule": {"held_by": "1 hydrogen bond between its O and the face's H", "shortest_distances_Å": {"its O to the face's H": 2.16}, "bader_charge_of_the_bound_molecule_e": -0.04, "binding_energy_eV": {"r²SCAN+rVV10": -1.21, "rev-vdW-DF2": -1.01, "optB88-vdW": -1.36, "HSE06-D3(BJ)": -1.36, "spread": "0.35 eV (29%)"}, "vibrations": "calculated", "desorption": {"log10_prefactor_per_second_at_250_C": 19.5, "log10_rate_constant_per_second": {"r²SCAN+rVV10": [6.3, 8.9, 10.6], "rev-vdW-DF2": [8.6, 12.1], "optB88-vdW": [4.5, 7.4, 9.3], "HSE06-D3(BJ)": [4.5, 7.4, 9.3]}}}, "fastest_reaction_by_r²SCAN+rVV10_at_250_C": {"equation": "N–H* + MoO₂(acac)₂ → N–MoO₂(acac)* + Hacac", "doubts": ["Some of these results are doubtful; see the notes after them."], "sort": "exchange of its acac with the face's N–H", "lengths_at_its_top_Å": {"H–O, forming": 1.1, "Mo–N, forming": 2.06}, "reaction_energy_with_the_by_product_in_the_gas_eV": {"r²SCAN+rVV10": -0.03, "rev-vdW-DF2": -0.05, "optB88-vdW": -0.16, "HSE06-D3(BJ)": -0.38, "ωB97M-V": -0.02, "spread": "0.36 eV"}, "the_same_with_the_product_settled_to_a_lower_form_which_the_rates_do_not_use_eV": {"r²SCAN+rVV10": -0.21, "rev-vdW-DF2": -0.21, "optB88-vdW": -0.33, "HSE06-D3(BJ)": -0.59, "ωB97M-V": -0.25, "spread": "0.38 eV (181%)"}, "desorption_barrier_of_the_by_product_eV": {"r²SCAN+rVV10": 0.81, "rev-vdW-DF2": 0.62, "optB88-vdW": 0.84, "HSE06-D3(BJ)": 0.69, "ωB97M-V": 0.86, "spread": "0.24 eV (30%)"}, "vibrations": "calculated", "log10_prefactor_per_second_at_250_C": 12.6, "notes_on_the_results": {"doubts": ["Another proposed path, which might be lower, came to nothing in DFT."]}}, "other_reactions": [{"equation": "N–H* + MoO₂(acac)₂ → N–MoO(OH)(acac)₂*", "doubts": ["Some of these results are doubtful; see the notes after them."], "notes_on_the_results": {"doubts": ["At 250 °C its product mostly falls back.", "Its reaction energy is that of a lower form of the product, to which no way was calculated."]}}], "notes_on_the_results": {"doubts": ["D3's coefficients for Mo switch near these structures, by a step of about 0.13 eV for each such atom, so HSE06-D3(BJ)'s values are less sure."]}}}, "co_reactant_on_the_clean_surface": {"oxidised Co": {"cell": "1.40 nm², 120 atoms before the gas, 1×1 k-points and 540 eV", "whole_molecule": {"held_by": "no bond or hydrogen bond, going by distances", "shortest_distances_Å": {"its H to the face's Co": 2.86}, "bader_charge_of_the_bound_molecule_e": -0.01, "binding_energy_eV": {"r²SCAN+rVV10": -0.11, "rev-vdW-DF2": -0.05, "optB88-vdW": -0.08, "HSE06-D3(BJ)": -0.12, "spread": "0.07 eV (64%)"}, "vibrations": "calculated", "desorption": {"log10_rate_constant_per_second": {"r²SCAN+rVV10": [12.8, 12.9, 12.9], "rev-vdW-DF2": ["at once", "at once", "at once"], "optB88-vdW": ["at once", "at once", 13.1], "HSE06-D3(BJ)": [12.7, 12.8, 12.8]}}}, "fastest_reaction_by_r²SCAN+rVV10_at_250_C": {"equation": "OH* + H₂ → H* + H₂O (one of its paths)", "doubts": ["Some of these results are doubtful; see the notes after them."], "sort": "condensation of its H–H with the face's O–H group", "lengths_at_its_top_Å": {"H–H, parting": 0.81, "H–O, forming": 1.74, "Co–H, forming": 1.81}, "barrier_eV": {"r²SCAN+rVV10": 0.41, "rev-vdW-DF2": 0.33, "optB88-vdW": 0.36, "HSE06-D3(BJ)": 0.44, "spread": "0.11 eV (27%)"}, "top_eV": {"r²SCAN+rVV10": 0.3, "rev-vdW-DF2": 0.28, "optB88-vdW": 0.28, "HSE06-D3(BJ)": 0.32, "spread": "0.04 eV (13%)"}, "reaction_energy_with_the_by_product_in_the_gas_eV": {"r²SCAN+rVV10": 0.99, "rev-vdW-DF2": 0.51, "optB88-vdW": 0.64, "HSE06-D3(BJ)": 0.97, "spread": "0.48 eV (48%)"}, "desorption_barrier_of_the_by_product_eV": {"r²SCAN+rVV10": 1.15, "rev-vdW-DF2": 0.73, "optB88-vdW": 0.81, "HSE06-D3(BJ)": 1.19, "spread": "0.46 eV (40%)"}, "vibrations": "calculated and estimated", "notes_on_the_results": {"doubts": ["Its top has no imaginary vibration among the atoms that were moved, so it's very flat, or needs more of the face to move."]}}, "log10_rate_of_the_fastest_reaction_per_site_per_second": {"r²SCAN+rVV10": [-5.0, -2.7, -1.1], "rev-vdW-DF2": [-0.1, 0.9], "optB88-vdW": [-0.9, 0.5, 1.3], "HSE06-D3(BJ)": [-4.8, -2.5, -1.0]}, "other_reactions": [{"equation": "H₂ → H* + H*", "r²SCAN+rVV10": {"top_eV": 0.29, "reaction_energy_eV": -0.16}, "notes_on_the_results": {"doubts": ["At 250 °C its product mostly falls back."]}}, {"equation": "OH* + H₂ → H* + H₂O (one of its paths)", "doubts": ["Some of these results are doubtful; see the notes after them."], "r²SCAN+rVV10": {"top_eV": 0.2, "reaction_energy_with_the_by_product_in_the_gas_eV": 1.33, "the_same_with_the_product_settled_to_a_lower_form_which_the_rates_do_not_use_eV": 0.99}, "notes_on_the_results": {"doubts": ["Its rate has the by-product leave before the product takes its settled form. If the two go together, the reaction may last more readily than its rate says, by up to 3.2 decades in r²SCAN+rVV10 at 250 °C."]}}]}}, "co_reactant_on_what_the_precursor_leaves_at_250_C": {"oxidised Co": {"the_fragment": "It's the product of O–H* + MoO₂(acac)₂ → O–MoO₂(acac)* + Hacac. The fragment is taken as given. By r²SCAN+rVV10 at 250 °C and 10 Pa it forms at 10^4.1 s⁻¹ for each site. That first reaction has doubts of its own. ·H₂ marks a ligand that has taken up two hydrogens. An atom that is called the face's may be the fragment's.", "cell": "1.40 nm², 136 atoms before the gas, 1×1 k-points and 540 eV", "doubts": ["Some of these results are doubtful; see the notes after them."], "whole_molecule": {"held_by": "no bond or hydrogen bond, going by distances", "shortest_distances_Å": {"its H to the face's Mo": 2.64}, "bader_charge_of_the_bound_molecule_e": 0.01, "binding_energy_eV": {"r²SCAN+rVV10": -0.13, "rev-vdW-DF2": -0.09, "optB88-vdW": -0.12, "HSE06-D3(BJ)": -0.12, "spread": "0.04 eV (31%)"}, "vibrations": "calculated", "desorption": {"log10_rate_constant_per_second": {"r²SCAN+rVV10": ["at once", "at once", "at once"], "rev-vdW-DF2": ["at once", "at once", "at once"], "optB88-vdW": ["at once", "at once", "at once"], "HSE06-D3(BJ)": ["at once", "at once", "at once"]}}}, "fastest_reaction_by_r²SCAN+rVV10_at_250_C": {"equation": "MoO₂(acac)* + H₂ → MoHO₂* + Hacac", "sort": "transfer of its hydrogen to the fragment's acac", "lengths_at_its_top_Å": {"H–H, parting": 0.96, "H–O, forming": 1.28, "Mo–H, forming": 1.91}, "desorption_barrier_of_the_by_product_eV": {"r²SCAN+rVV10": 0.75, "rev-vdW-DF2": 0.51, "optB88-vdW": 0.7, "HSE06-D3(BJ)": 0.56, "spread": "0.24 eV (32%)"}, "vibrations": "calculated", "log10_prefactor_per_second_at_250_C": 11.8}, "other_reactions": [{"equation": "MoO₂(acac)* + H₂ → MoHO(OH)(acac)*", "notes_on_the_results": {"doubts": ["At 250 °C its product mostly falls back."]}}, {"equation": "MoO₂(acac)* + H₂ → (MoO₂(acac)·H₂)*, with its H–H bond parted", "doubts": ["Some of these results are doubtful; see the notes after them."], "notes_on_the_results": {"doubts": ["Its reaction energy is that of a lower form of the product, to which no way was calculated."]}}], "notes_on_the_results": {"doubts": ["The face has rearranged under the bound molecule, in that 1 of its Co–O bonds parted. The binding includes that, and no barrier to it was searched for.", "D3's coefficients for Mo switch near these structures, by a step of about 0.12 eV for each such atom, so HSE06-D3(BJ)'s values are less sure."]}}, "Si₃N₄": {"the_fragment": "It's the product of N–H* + MoO₂(acac)₂ → N–MoO₂(acac)* + Hacac. The fragment is taken as given. By r²SCAN+rVV10 at 250 °C and 10 Pa it forms at 10^1.9 s⁻¹ for each site. That first reaction has doubts of its own. An atom that is called the face's may be the fragment's.", "cell": "2.33 nm², 226 atoms before the gas, 1×1 k-points and 540 eV", "whole_molecule": {"held_by": "no bond or hydrogen bond, going by distances", "shortest_distances_Å": {"its H to the face's N": 2.73}, "bader_charge_of_the_bound_molecule_e": -0.01, "binding_energy_eV": {"r²SCAN+rVV10": -0.07, "rev-vdW-DF2": -0.06, "optB88-vdW": -0.09, "HSE06-D3(BJ)": -0.08, "ωB97M-V": -0.08, "spread": "0.03 eV"}, "vibrations": "calculated", "desorption": {"log10_rate_constant_per_second": {"r²SCAN+rVV10": ["at once", "at once", "at once"], "rev-vdW-DF2": ["at once", "at once", "at once"], "optB88-vdW": ["at once", "at once", "at once"], "HSE06-D3(BJ)": ["at once", "at once", "at once"], "ωB97M-V": ["at once", "at once", "at once"]}}}, "fastest_reaction_by_r²SCAN+rVV10_at_250_C": {"equation": "MoO₂(acac)* + H₂ → MoHO₂* + Hacac", "sort": "transfer of its hydrogen to the fragment's acac", "lengths_at_its_top_Å": {"H–H, parting": 0.94, "Mo–H, forming": 1.92}, "desorption_barrier_of_the_by_product_eV": {"r²SCAN+rVV10": 0.21, "rev-vdW-DF2": 0.07, "optB88-vdW": 0.29, "HSE06-D3(BJ)": 0.15, "ωB97M-V": 0.17, "spread": "0.22 eV (105%)"}, "vibrations": "calculated", "log10_prefactor_per_second_at_250_C": 10.8}, "other_reactions": [{"equation": "MoO₂(acac)* + H₂ → MoHO(OH)(acac)*", "notes_on_the_results": {"doubts": ["At 250 °C its product mostly falls back."]}}]}}, "comparison": {"about": "These are calculated steps on ideal slabs, and no forecast of whether or where a film grows, even where the methods agree. A rule that we built on such steps called 22 of 50 published cases of selective deposition rightly (44%), where always saying “no selectivity” gets 25. What follows comes from the same states as the rates above. The precursor's uptake is how often an empty site gains it for at least a second. Where the bound molecule stays that long, every collision is assumed to count, less any that a calculated saddle before that state turns back. Otherwise it's the collisions times the chance of its likeliest reaction that leaves its central atom there. It has a range where a product can fall back or carry that atom off, or where the whole molecule, if it ignored its neighbours, would fill most sites but leaves within a second, as the further step that uses that state up takes a second or no time. Where r²SCAN+rVV10 has a by-product leave within that second, its calculated exit is the further step, and gives no range.", "log10_of_the_precursor's_uptake_on_oxidised Co_over_that_on_Si₃N₄": {"r²SCAN+rVV10": [1.2, 2.2, 3.0], "rev-vdW-DF2": [3.0, 3.8, 4.2], "optB88-vdW": [0.1, 0.8, 1.7], "HSE06-D3(BJ)": [0.0, 0.4, 1.1], "spread": [3.0, 3.4, 3.1]}, "at_250_C": "By r²SCAN+rVV10, on oxidised Co the precursor is taken up by reacting (O–H* + MoO₂(acac)₂ → O–MoO₂(acac)* + Hacac), at about 10^4 s⁻¹. On Si₃N₄ the precursor is taken up by reacting (N–H* + MoO₂(acac)₂ → N–MoO₂(acac)* + Hacac), at about 10^2 s⁻¹. On Si₃N₄ that reaction may have an easier way than the one that is given, so the rate may be too low. Its calculated uptake is at least tenfold faster on oxidised Co by r²SCAN+rVV10 and rev-vdW-DF2, but within tenfold on the two by optB88-vdW and HSE06-D3(BJ). It's over 1 s⁻¹ on both by all 4 methods."}, "run_times": {"about": "Measured hours of all the calculations that this pair draws on, most of which other records share. A card is a GPU.", "programs": ["dft", "dft", "PET-MAD-S 1.6.0", "PET-OMat-S 1.0.0", "dft-python", "simple-dftd3 1.7"], "r²SCAN+rVV10": {"core_hours": 2940.19, "card_hours": 1.32}, "rev-vdW-DF2": {"core_hours": 82.56}, "optB88-vdW": {"core_hours": 85.13}, "HSE06-D3(BJ)": {"core_hours": 537.91, "card_hours": 0.18}, "ωB97M-V": {"core_hours": 353.61, "card_hours": 0.01}, "searches, and other runs": {"core_hours": 589.38, "card_hours": 0.63}}}